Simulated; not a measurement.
{"formula": "HfTi2N4", "space_group": "Cmcm", "property": "lattice thermal conductivity", "of": {"temperature_K": 300}, "method": {"name": "harmonic phonons by finite displacements in r²SCAN", "program": "Our DFT code for the forces and phonopy 4.13 for the interpolation, with our own scripts for the force constants and sums", "known_error": "In our tests of r²SCAN, 11 of 136 crystals with a measured structure had an imaginary mode, and in 7 crystals whose lowest mode was at 20i to 73i cm⁻¹, VASP's lay within 9 cm⁻¹ of it."}, "notes": ["The electrons are smeared by 0.15 eV, which weakens any anomaly that comes from the Fermi surface.", "In a metal an imaginary mode can depend on the functional: in our test on a compound without moments, one of about 70i cm⁻¹ in r²SCAN was a real 75 in PBEsol.", "The k-points can move a metal's low modes far: in our tests a denser mesh raised one by half in one metal, and made a large imaginary one real in another.", "Wavevectors q are in the reciprocal axes of the conventional cell. After ≡ comes the shortest equivalent one.", "The values leave out spin–orbit coupling."], "caution": "The crystal's structure or ground state is in some doubt; see the notes after the results.", "structure": {"cell": {"a": 2.963, "b": 9.745, "c": 9.97}, "sites": [["Hf", "4c", 0, 0.1157, 0.25], ["Ti", "8f", 0, 0.3684, 0.0707], ["N", "4a", 0, 0, 0], ["N", "4c", 0, 0.4595, 0.25], ["N", "8f", 0, 0.2688, 0.6186]], "relaxed_in": "r²SCAN", "starting_structure": "a calculated one from the Alexandria database"}, "values": {"conductivity_W_per_m_K": null}, "ground_state": {"method": "r²SCAN", "program": "our DFT code", "energy_above_hull_meV_per_atom": 27, "magnetic_order": "none"}, "notes_on_the_results": {"notes": ["No conductivity was calculated, since the Boltzmann equation needs every phonon to be real.", "There are imaginary modes at 2 of the 12 wavevectors that were calculated. The lowest calculated mode is 30i cm⁻¹ at the zone-boundary point q = (1, 0, 0) ≡ (0, 1, 0). It has 100% of its kinetic energy on Ti, and moves the atoms mostly along a. Ti moves furthest. So the crystal, as calculated, would distort at 0 K, unless zero-point motion prevents it. Heat can make such a structure stable, which harmonic phonons can't show.", "The remaining notes are on the crystal's structure and ground state.", "The ground state's bands, in r²SCAN, touch or overlap only slightly, and that functional can close a real gap."]}, "run_times": {"this_property": ["Our DFT code, r²SCAN single point, 148 runs: from 14 s (14 atoms, 256 k-points) to 2.6 min (56 atoms, 64 k-points) on 16 vCPUs, summing to 2.4 h.", "phonopy, phonon spectrum and thermal properties from given force constants (14 atoms): 2 s on 4 vCPUs (AMD EPYC).", "phonopy, phonon density of states from given force constants (14 atoms): 2 s on 4 vCPUs (AMD EPYC).", "Together these used 39 vCPU-hours."]}}